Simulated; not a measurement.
{"material": "amorphous Ta₇₀Ge₁₆Pb₉Ti₅ oxide", "family": "optical oxide films and glasses", "design": {"base": "Ta", "second": "Pb", "second_percent": 9, "third": "Ti", "third_percent": 5, "fourth": "Ge", "fourth_percent": 16}, "nominal_atomic_percent": {"Ge": 4.91, "O": 69.33, "Pb": 2.76, "Ta": 21.47, "Ti": 1.53}, "method": "One cell of this glass, which learned potentials quenched from the melt and DFT then relaxed. One cell's values scatter about the glass's. Springs kept the hot anions from pairing. So fast a quench leaves more disorder than a real glass has, and the composition may really crystallise or unmix. VASP then calculated the cells in r²SCAN+rVV10 at one k-point, without spin. A cell counts as relaxed if no force is over 0.15 eV/Å. A learned potential proposes how the ions follow a strain or a field, and directions in which it slides are pinned. That can leave one cell's modulus a fifth too high. The moduli are Voigt's averages, an upper bound. Neighbours are counted within 1.32 times the cation's usual distance to its three nearest anions, and their means are over the cations. The mean bond length averages each kind of bond's median. The formation energy is from the elements' crystals and molecules, whose runs had their own cutoff and k-meshes, with no correction. The electrons' responses are plain r²SCAN's. The spectrum is of independent electrons on a finer mesh, with the empty bands raised by HSE06's shift. Tauc's line is fitted where α is 30,000 to 200,000 per cm, and no gap is given where it ends well below the cells' lowest transitions. The index is at 633 nm, from ε∞ in a finite field, with that spectrum's dispersion.", "check_against_measurements": {"summary": "Against measurements on dense films and bulk glasses of oxides and oxynitrides, this method's mean error, and its root-mean-square error in a change, were: density 1% low and 5% (45 cases); Young's modulus 18% low and 21% (29 cases); index 1% high and 3% (34 cases); dielectric constant κ 3% low and 37% (76 cases); Tauc gap 13% low and 23% (31 cases, and 1 with no value). Over amorphous materials of all sorts, they were 1% high and 2% for 50 bond lengths, and 1% high and 13% for 53 coordination numbers. No formation energy or thermal conductivity was compared.", "properties": {"density": {"bar": "met", "least_change_taken_as_resolved": "12%"}, "Young's modulus": {"bar": "missed, with an error in a change of 21% (23% among films), against a bar of 11% and 64% for predicting no change", "least_change_taken_as_resolved": "26%"}, "refractive index": {"bar": "missed, with an error in a change of 4.1% among films, against a bar of 3.5% and 19% for predicting no change", "least_change_taken_as_resolved": "7%"}, "dielectric constant κ": {"bar": "missed, with an error in a change of 37% (45% among films), against a bar of 15% and 90% for predicting no change", "least_change_taken_as_resolved": "57%"}, "Tauc gap": {"bar": "missed, with an error in a change of 23%, against a bar of 9% and 39% for predicting no change", "least_change_taken_as_resolved": "26%"}, "mean bond length": {"bar": "missed, with an error in a change of 2.7% among films, against a bar of 2% and 22% for predicting no change", "least_change_taken_as_resolved": "4%"}, "mean coordination number": {"bar": "missed, with an error in a change of 13% (15% among films), against a bar of 10% and 69% for predicting no change", "least_change_taken_as_resolved": "17%"}}}, "atoms_in_the_cell": {"Ge": 5, "O": 72, "Pb": 3, "Ta": 22, "Ti": 2}, "density_g_per_cm3": 6.874, "youngs_modulus_gpa": 89.383, "mean_coordination": 5.469, "mean_bond_length_angstrom": 2.005, "formation_energy_ev_per_atom": -2.77, "static_dielectric_constant": 23.702, "refractive_index": 2.07, "tauc_gap_ev": 4.563, "bulk_modulus_gpa": 67.403, "shear_modulus_gpa": 34.943, "electronic_dielectric_constant": 4.109, "hse06_gap_between_levels_at_gamma_ev": 4.558, "failures": [], "structure_from_the_learned_potential": {"cubic_cell_side_angstrom": 11.514, "positions_angstrom": {"Ge": [[8.387, 3.022, 2.183], [5.059, 3.653, 8.0], [1.809, 10.787, 8.848], [8.98, 3.894, 10.925], [8.169, 8.74, 7.825]], "O": [[2.319, 9.148, 9.163], [10.871, 1.15, 6.682], [7.271, 9.618, 6.583], [7.787, 2.848, 10.081], [10.77, 0.772, 9.269], [9.195, 11.035, 5.023], [3.153, 0.175, 8.201], [4.1, 9.89, 4.955], [2.35, 0.3, 5.649], [5.121, 4.69, 5.517], [4.42, 7.176, 6.581], [7.405, 3.734, 3.403], [4.399, 5.543, 3.039], [5.046, 2.649, 9.446], [3.458, 4.959, 10.177], [7.034, 9.638, 0.257], [8.853, 4.303, 1.089], [9.908, 2.373, 2.772], [9.061, 7.755, 9.199], [10.079, 5.456, 7.492], [8.579, 0.333, 10.739], [10.791, 8.905, 2.64], [8.891, 11.274, 1.971], [6.794, 6.907, 10.547], [8.098, 0.49, 7.797], [5.036, 8.629, 2.667], [10.395, 7.541, 5.927], [4.413, 9.478, 7.623], [5.717, 5.286, 8.167], [5.979, 4.447, 11.272], [6.06, 0.616, 10.901], [7.699, 1.766, 5.262], [5.566, 0.33, 6.499], [1.86, 8.407, 6.496], [6.076, 2.792, 6.915], [6.239, 6.92, 4.527], [1.584, 2.827, 10.019], [9.358, 6.302, 3.944], [10.424, 4.48, 5.212], [10.793, 6.354, 1.944], [5.032, 2.383, 4.001], [10.286, 2.757, 10.662], [4.777, 6.765, 0.772], [0.422, 1.505, 1.009], [7.449, 6.749, 2.025], [0.445, 5.333, 9.72], [0.685, 10.656, 7.474], [8.436, 8.962, 3.296], [3.565, 11.284, 2.915], [0.464, 2.243, 4.862], [2.389, 2.143, 2.81], [0.087, 9.877, 5.132], [1.147, 6.357, 4.211], [5.814, 0.105, 2.019], [2.296, 6.174, 8.079], [4.344, 7.47, 9.458], [7.378, 2.043, 1.117], [9.71, 9.583, 7.51], [7.636, 4.825, 5.821], [3.341, 3.7, 7.668], [0.778, 3.659, 7.505], [4.488, 2.309, 0.876], [6.563, 10.835, 4.34], [9.244, 8.073, 0.42], [9.524, 2.897, 7.898], [11.481, 0.202, 3.517], [1.41, 11.507, 10.376], [0.531, 3.996, 2.786], [7.159, 9.291, 9.192], [7.803, 7.114, 6.895], [9.212, 5.429, 10.221], [0.037, 7.767, 8.451]], "Pb": [[5.021, 9.903, 9.864], [3.096, 4.425, 4.41], [1.948, 8.647, 4.165]], "Ta": [[8.981, 1.358, 9.157], [2.108, 4.459, 8.969], [4.147, 1.503, 2.556], [5.651, 6.853, 2.648], [7.504, 11.358, 5.915], [6.559, 3.196, 5.079], [0.515, 0.26, 5.505], [5.886, 2.551, 11.087], [10.491, 6.282, 9.091], [10.855, 3.073, 6.61], [5.962, 6.217, 6.272], [9.768, 10.341, 3.333], [11.227, 5.483, 3.529], [5.063, 6.059, 10.644], [7.34, 11.433, 0.707], [11.352, 8.874, 6.931], [9.242, 7.567, 2.206], [3.131, 7.836, 7.927], [9.172, 6.038, 5.851], [0.376, 1.597, 10.635], [3.995, 10.969, 6.547], [0.309, 2.057, 2.848]], "Ti": [[5.127, 10.29, 3.393], [7.879, 8.258, 10.677]]}}, "structure_relaxed_by_dft": {"cubic_cell_side_angstrom": 11.45, "positions_angstrom": {"Ge": [[8.344, 3.048, 2.193], [5.027, 3.636, 7.96], [1.788, 10.757, 8.819], [8.86, 3.863, 10.838], [8.133, 8.726, 7.794]], "O": [[2.247, 9.098, 9.115], [10.735, 1.171, 6.646], [7.195, 9.549, 6.54], [7.705, 2.759, 10.006], [10.721, 0.751, 9.203], [9.142, 10.964, 5.018], [3.135, 0.208, 8.172], [4.087, 9.804, 4.944], [2.346, 0.328, 5.612], [5.094, 4.649, 5.556], [4.387, 7.134, 6.552], [7.332, 3.785, 3.382], [4.416, 5.411, 3.046], [4.954, 2.59, 9.389], [3.443, 4.918, 10.112], [7.001, 9.571, 0.335], [8.811, 4.31, 1.065], [9.86, 2.423, 2.812], [9.032, 7.737, 9.157], [10.066, 5.399, 7.412], [8.553, 0.29, 10.699], [10.794, 8.811, 2.677], [8.892, 11.217, 1.992], [6.774, 6.909, 10.452], [8.025, 0.458, 7.746], [4.923, 8.512, 2.659], [10.347, 7.51, 5.854], [4.371, 9.435, 7.602], [5.671, 5.271, 8.232], [6.027, 4.4, 11.166], [6.037, 0.58, 10.85], [7.691, 1.763, 5.213], [5.523, 0.364, 6.445], [1.845, 8.4, 6.423], [6.107, 2.782, 6.922], [6.205, 6.871, 4.492], [1.579, 2.808, 9.989], [9.314, 6.244, 3.872], [10.404, 4.486, 5.142], [10.778, 6.327, 1.884], [5.005, 2.336, 4.018], [10.186, 2.731, 10.585], [4.779, 6.66, 0.729], [0.373, 1.476, 1.03], [7.414, 6.72, 1.975], [0.415, 5.285, 9.705], [0.678, 10.635, 7.414], [8.414, 8.904, 3.273], [3.517, 11.171, 2.916], [0.465, 2.265, 4.87], [2.369, 2.085, 2.82], [0.034, 9.849, 5.079], [1.206, 6.368, 4.163], [5.747, 0.115, 2.007], [2.25, 6.135, 8.018], [4.285, 7.42, 9.406], [7.349, 2.033, 1.133], [9.675, 9.554, 7.462], [7.601, 4.802, 5.8], [3.307, 3.673, 7.594], [0.752, 3.619, 7.492], [4.429, 2.301, 0.878], [6.519, 10.774, 4.292], [9.267, 8.044, 0.391], [9.409, 2.897, 7.871], [11.433, 0.226, 3.514], [1.398, 11.432, 10.368], [0.605, 3.999, 2.735], [7.145, 9.306, 9.174], [7.781, 7.073, 6.876], [9.052, 5.364, 10.057], [0.047, 7.693, 8.367]], "Pb": [[4.993, 9.883, 9.874], [3.053, 4.372, 4.466], [1.909, 8.667, 4.014]], "Ta": [[8.932, 1.344, 9.084], [2.074, 4.429, 8.916], [4.151, 1.453, 2.549], [5.594, 6.755, 2.571], [7.444, 11.304, 5.879], [6.521, 3.182, 5.06], [0.499, 0.293, 5.509], [5.818, 2.5, 11.015], [10.414, 6.243, 9.039], [10.753, 3.095, 6.572], [5.948, 6.216, 6.23], [9.777, 10.265, 3.361], [11.222, 5.48, 3.474], [5.083, 5.982, 10.495], [7.369, 11.378, 0.734], [11.316, 8.828, 6.871], [9.204, 7.511, 2.179], [3.092, 7.807, 7.883], [9.13, 6.014, 5.79], [0.353, 1.591, 10.597], [3.959, 10.918, 6.508], [0.339, 2.071, 2.846]], "Ti": [[5.085, 10.187, 3.368], [7.864, 8.251, 10.645]]}}, "run_times": ["melt and quench on the learned potential PET-MAD-S 1.6 (with VASP's single points, to correct its pressure), 6 runs (101 to 104 atoms): 8,458 to 15,700 s each on 4 vCPUs (AMD EPYC, Intel Xeon).", "r²SCAN+rVV10 relaxation in VASP, 6 runs (101 to 104 atoms): 1,660 to 5,478 s each on 16 vCPUs (AMD EPYC, Intel Xeon).", "r²SCAN response to a field in VASP, 4 runs (101 to 104 atoms): 1,625 to 3,598 s each on 16 vCPUs (AMD EPYC, Intel Xeon).", "r²SCAN+rVV10 force constants in VASP, 4 runs (101 to 104 atoms): 1,223 to 2,710 s each on 16 vCPUs (AMD EPYC).", "r²SCAN+rVV10 elastic constants in VASP, 5 runs (101 to 104 atoms): 1,938 to 4,095 s each on 16 vCPUs (AMD EPYC, Intel Xeon).", "HSE06 levels in VASP, 4 runs (101 to 104 atoms): 320 to 483 s each on 16 vCPUs (AMD EPYC, Intel Xeon).", "r²SCAN optical spectrum in VASP, 4 runs (101 to 104 atoms): 911 to 1,102 s each on 16 vCPUs (AMD EPYC).", "r²SCAN response to a field in VASP (again, by damped steps, as the Born charges had missed their sum rule), 2 runs (101 to 104 atoms): 5,296 to 5,892 s each on 16 vCPUs (AMD EPYC).", "r²SCAN+rVV10 elastic constants in VASP, with no result: 2,485 s on 16 vCPUs (AMD EPYC)."]}